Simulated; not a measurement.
{"formula": "BaMo3O10", "space_group": "P2_1/c", "property": "spin–orbit splittings at the band edges", "method": {"name": "r²SCAN with spin–orbit coupling", "program": "dft", "known_error": "In our tests on 11 semiconductors with no atom heavier than tellurium, r²SCAN's split-off energies were typically 5% under the measured ones (in Carrier and Wei, arXiv:cond-mat/0403409), while its gaps are usually too narrow, and its spin splittings have had only one test against measurement (Sakano et al., arXiv:1205.3005)."}, "notes": ["The bands, and so the gap, were made self-consistent with spin–orbit coupling, with no atom moved.", "The crystal has an inversion, which with time reversal keeps every level twofold, so no band's spins are split.", "Coordinates of k are in the reciprocal axes of the conventional cell.", "The remaining notes are on the crystal's structure and ground state.", "The gap in r²SCAN is typically 20 to 30% too narrow, by our tests."], "structure": {"cell": {"a": 7.063, "b": 7.571, "c": 15.136, "beta": 106.34}, "sites": [["Ba", "4e", 0.1779, 0.1276, 0.3165], ["Mo", "4e", 0.2817, 0.1371, 0.6002], ["Mo", "4e", 0.3296, 0.6474, 0.6348], ["Mo", "4e", 0.3479, 0.6276, 0.4148], ["O", "4e", 0.1068, 0.1468, 0.6607], ["O", "4e", 0.111, 0.6113, 0.6617], ["O", "4e", 0.1464, 0.1297, 0.4877], ["O", "4e", 0.189, 0.6153, 0.3066], ["O", "4e", 0.1961, 0.636, 0.4909], ["O", "4e", 0.3439, 0.6127, 0.1195], ["O", "4e", 0.3663, 0.1205, 0.1149], ["O", "4e", 0.4318, 0.1128, 0.929], ["O", "4e", 0.4332, 0.6394, 0.9157], ["O", "4e", 0.4953, 0.135, 0.7577]], "relaxed_in": "r²SCAN", "starting_structure": "a calculated one from the Materials Project"}, "values": {"r²SCAN_gap_without_the_coupling_eV": 2.75, "r²SCAN_gap_with_the_coupling_eV": 2.75, "valence_top_at": "near k = (0.5, 0.17, 0)", "conduction_bottom_at": "Γ", "valence_spin_splitting_meV": 0, "valence_spin_splitting_coefficient_α_eV_Å": 0, "conduction_spin_splitting_meV": 0, "conduction_spin_splitting_coefficient_α_eV_Å": 0}, "ground_state": {"method": "r²SCAN", "program": "dft", "energy_above_hull_meV_per_atom": 6, "magnetic_order": "none"}, "notes_on_the_results": {"notes": ["Without the coupling, neither edge is a threefold level that lies clear of the other bands, so no split-off energy is given.", "The remaining notes are on the crystal's structure and ground state.", "The crystal's relaxation began in space group P2_1 with 56 atoms in the primitive cell, and ended within 0.03 Å of the higher symmetry of space group P2_1/c."]}, "run_times": {"this_property": ["r²SCAN+SOC single point with band energies (56 atoms, 18 k-points, with a search for the band edges over many further k-points): 91 s on 16 vCPUs (AMD EPYC)."]}}